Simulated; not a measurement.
{"formula": "WFe2Ni6", "space_group": "C2/m", "property": "electric field gradients and quadrupole couplings", "method": {"name": "r²SCAN", "program": "our DFT code", "known_error": "In our tests on 74 crystals, none a known magnet or with a U, 83 quadrupole couplings lay typically 10% from the measured ones, but small ones can be far off, and in four salts with nearly degenerate d orbitals Fe's Mössbauer splittings were mostly 1.6 to 3 times too large."}, "notes": ["The gradients are for atoms at rest. Vzz is the tensor's principal value of largest size. A coupling is the size of eQVzz/h, for the isotope's tabulated quadrupole moment Q (Stone, IAEA, INDC(NDS)-0833, 2021). A site's number counts its element's sites in the structure's order.", "Spin–orbit coupling is left out, which can move the gradients at and beside W. In our tests it moved some heavy elements' by next to nothing, and Bi's in Bi₂Se₃ by over half.", "We haven't compared a gradient at W with measurement, so the known error doesn't cover it.", "The gradients are those of the magnetic state, whose order, uneven filling of the orbitals or slight distortion can give a site a gradient or an asymmetry that the structure's symmetry forbids. Where it makes a site's atoms differ, the largest is given. An NQR line leaves out the hyperfine field of that order, which would split it.", "The remaining notes are on the crystal's structure and ground state.", "r²SCAN puts the magnetic metals Cr, Fe and Co too low in energy beside many of their compounds, so one that has been made can seem unstable, most of all where that element is among its competing phases.", "r²SCAN can give a metal moments that are too large, or that the real one lacks, and can choose the wrong order."], "caution": "Some of these results are doubtful; see the notes after them.", "values": {"sites": {"W": {"Vzz_1e21_V_per_m2": 2.0, "asymmetry": 0.59}, "Fe": {"Vzz_1e21_V_per_m2": -1.77, "asymmetry": 0.73}, "Ni1": {"Vzz_1e21_V_per_m2": 0.68, "asymmetry": 0.56, "Vzz_axis": "along a", "isotope": "61Ni", "quadrupole_coupling_size_MHz": 2.67, "highest_NQR_line_MHz": 1.4}, "Ni2": {"Vzz_1e21_V_per_m2": -2.29, "asymmetry": 0.81, "Vzz_axis": "at 76° to its shortest bond (to Fe)", "isotope": "61Ni", "quadrupole_coupling_size_MHz": 8.96, "highest_NQR_line_MHz": 4.94}, "Ni3": {"Vzz_1e21_V_per_m2": -1.51, "asymmetry": 0.05, "Vzz_axis": "at 79° to its shortest bond (to Ni)", "isotope": "61Ni", "quadrupole_coupling_size_MHz": 5.93, "highest_NQR_line_MHz": 2.96}}}, "structure": {"cell": {"a": 10.692, "b": 3.531, "c": 5.675, "beta": 108.14}, "sites": [["W", "2a", 0, 0, 0], ["Fe", "4i", 0.44, 0, 0.6568], ["Ni", "4i", 0.112, 0, 0.6667], ["Ni", "4i", 0.2239, 0, 0.3334], ["Ni", "4i", 0.3312, 0, 0.9941]], "relaxed_in": "r²SCAN", "starting_structure": "a calculated one from the Alexandria database"}, "ground_state": {"method": "r²SCAN", "program": "our DFT code", "energy_above_hull_meV_per_atom": 155, "magnetic_order": "ferromagnetic"}, "notes_on_the_results": {"notes": ["By Löwdin's projections, Ni1's d orbitals hold 8.82 electrons, and dxy + dx²−y² − (dxz + dyz)/2 − dz² is +0.02, with z along the axis of Vzz; Ni2's d orbitals hold 8.82 electrons, and dxy + dx²−y² − (dxz + dyz)/2 − dz² is −0.07, with z along the axis of Vzz; Ni3's d orbitals hold 8.82 electrons, and dxy + dx²−y² − (dxz + dyz)/2 − dz² is −0.04, with z along the axis of Vzz. These counts move charge from anions to cations, so they compare only between sites with like neighbours, and to about 0.03 electron. A positive imbalance makes Vzz more positive, but uneven p orbitals, which aren't counted, often outweigh it.", "The gradient at Ni1, Ni2 and Ni3 is less sure than the known error says. In our repeats of gradients over 0.3 × 10²¹ V/m² that passed our other checks, our DFT code's and VASP's sizes differed by over a quarter at 17 of 48 sites of Ni and 12 of 44 of Ir, against 4% of all others.", "At W and Fe, a coarser mesh of k-points may change the gradient by up to a quarter, or by 0.04 × 10²¹ V/m² where it is small.", "Where the asymmetry is near 1, Vzz's sign and axis say little."]}, "run_times": {"this_property": ["Our DFT code, r²SCAN single point with electric field gradients, 2 runs (9 atoms, spin-polarised): 2.5 min (1,800 k-points) and 8.9 min (4,500 k-points) on 16 vCPUs (Intel Xeon).", "Our DFT code, r²SCAN single point (9 atoms, 972 k-points, spin-polarised): 72 s on 16 vCPUs (AMD EPYC).", "Together these used 3.4 vCPU-hours."]}}